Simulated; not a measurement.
{"formula": "CaSi2", "space_group": "P-3m1", "property": "Bader charges", "method": {"name": "r²SCAN, with Bader's analysis of the density", "program": "our DFT code", "known_error": "In our tests on over 100 crystals, our DFT code's and VASP's mean charges of an element differed by 0.01 e in the median, and by about 0.3 e at most, in perchlorates, where our DFT code's match a calculation with all the electrons."}, "notes": ["A Bader charge is not an oxidation state: in a salt it's usually smaller, and in an alloy it also counts how the atoms share the space.", "Our own script averages the atoms' charges, and gives any maximum of the density on a bond between two like atoms of a non-metal or metalloid to those atoms.", "Electrons between the atoms, as in an electride, count as an atom's unless the density has a maximum there.", "The remaining notes are on the crystal's structure and ground state.", "A real form can lie above another if it is made at high pressure or temperature. DFT can also misrank two forms, as r²SCAN puts rutile above anatase, and hcp Co above bcc."], "values": {"mean_charges_e": {"Ca": 1.36, "Si": -0.68}, "mean_basin_volumes_Å3": {"Ca": 14.5, "Si": 24.9}}, "structure": {"cell": {"a": 3.882, "c": 4.921}, "sites": [["Ca", "1a", 0, 0, 0], ["Si", "2d", "1/3", "2/3", 0.4149]], "relaxed_in": "r²SCAN", "starting_structure": "a calculated one from the Materials Project"}, "ground_state": {"method": "r²SCAN", "program": "our DFT code", "energy_above_hull_meV_per_atom": 20, "magnetic_order": "none"}, "notes_on_the_results": {"notes": ["The remaining notes are on the crystal's structure and ground state.", "The crystal lies 20 meV per atom above another structure of this formula, one from the Materials Project in space group R-3m."]}, "run_times": {"this_property": ["Our DFT code, r²SCAN single point with Bader charges (3 atoms, 3,888 k-points): 11 s on 4 vCPUs (AMD EPYC)."]}}